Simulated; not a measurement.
{"formula": "NiPt6Zn", "space_group": "P4/mmm", "property": "magnetocrystalline anisotropy and orbital moments", "method": {"name": "r²SCAN with spin–orbit coupling, by second variation with a local stand-in for r²SCAN's exchange–correlation kernel in the spins' response", "program": "dft", "known_error": "On 20 ferromagnetic metals in our tests, given their measured structures and orders, it had the measured easy direction for 15 and the anisotropy constant within a factor of two for 10, but another order can reverse its sign."}, "notes": ["In the calculated order, spins are opposed in all of the Ni–Ni pairs at 3.88 Å and in none at 5.49 Å. The real crystal's pattern can be another.", "Orbital moments are means over a site's atoms, within atomic spheres, in second variation, and positive where parallel to the atom's spin.", "The finest k-mesh has 6,561 points, with 132 empty bands and a smearing of 0.1 eV.", "The anisotropy is for 0 K, and includes the dipolar energy. We haven't tested the orbital moments against measurements.", "The remaining notes are on the crystal's structure and ground state.", "r²SCAN can give a metal moments that are too large, or that the real one lacks, and can choose the wrong order."], "caution": "Some of these results are doubtful; see the notes after them.", "values": {"anisotropy_constant_MJ_per_m3": 0.12, "anisotropy_energy_meV_per_magnetic_atom": 0.09, "easy_axis": "c", "direction_is_clear_of_the_k_point_error": false, "orbital_moments_μB": {"spins along c": {"Ni": 0.036}, "spins along a": {"Ni": 0.038}}}, "structure": {"cell": {"a": 3.88, "c": 7.726}, "sites": [["Ni", "1a", 0, 0, 0], ["Pt", "1c", 0.5, 0.5, 0], ["Pt", "1d", 0.5, 0.5, 0.5], ["Pt", "4i", 0, 0.5, 0.2465], ["Zn", "1b", 0, 0, 0.5]], "relaxed_in": "r²SCAN", "starting_structure": "a calculated one from the Alexandria database"}, "ground_state": {"method": "r²SCAN", "program": "dft", "energy_above_hull_meV_per_atom": 12, "magnetic_order": "antiferromagnetic"}, "notes_on_the_results": {"notes": ["Spin–orbit coupling is added to the collinear state by second variation. In r²SCAN the spin moments within atomic spheres are Ni ±1.05 μB.", "The easy axis comes out as c. Spins at right angles to it, along a, cost 0.090 meV per magnetic atom more, so K = 0.124 MJ/m³, to within about 0.113 from the k-points and their smearing. K is too near its error, so which direction is easier isn't settled.", "In meV per magnetic atom, the energy along a less that along c is made of +0.087 from spin–orbit coupling in second variation and +0.002 from the dipolar fields of every atom's moment (without a sample's shape). Half the change in each element's spin–orbit energy is Ni +0.367, Pt −0.379, Zn −0.012. That splits what two elements cause together equally between them, and would add up to the first part if second order were exact. Here the shares add up to −0.024, which is far from it, so they are at best a rough guide to which element causes the anisotropy.", "The elements' parts nearly cancel, so second variation may be far off a self-consistent result."]}, "run_times": {"this_property": ["r²SCAN single point with force-theorem magnetic anisotropy, 3 runs (16 atoms, 243 k-points, spin-polarised): from 73 s to 7.5 min (6,561-point k-mesh for the non-self-consistent bands) on 16 vCPUs (AMD EPYC), summing to 11 min.", "pymatgen, Ewald sums of magnetic dipoles: 1 s on 4 vCPUs (AMD EPYC).", "Together these used 3.0 vCPU-hours."]}}